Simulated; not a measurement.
{"formula": "NbPt9Al2", "space_group": "P4/mmm", "property": "Bader charges", "method": {"name": "r²SCAN, with Bader's analysis of the density", "program": "our DFT code", "known_error": "In our tests on over 100 crystals, our DFT code's and VASP's mean charges of an element differed by 0.01 e in the median, and by about 0.3 e at most, in perchlorates, where our DFT code's match a calculation with all the electrons."}, "notes": ["Sites are numbered by element in the order of the structure's list, and are given only where an element's atoms differ by 0.05 e or more.", "A Bader charge is not an oxidation state: in a salt it's usually smaller, and in an alloy it also counts how the atoms share the space.", "Our own script averages the atoms' charges, and gives any maximum of the density on a bond between two like atoms of a non-metal or metalloid to those atoms.", "Electrons between the atoms, as in an electride, count as an atom's unless the density has a maximum there.", "The values leave out spin–orbit coupling."], "structure": {"cell": {"a": 3.927, "c": 11.72}, "sites": [["Nb", "1a", 0, 0, 0], ["Pt", "1c", 0.5, 0.5, 0], ["Pt", "2e", 0, 0.5, 0.5], ["Pt", "2h", 0.5, 0.5, 0.3339], ["Pt", "4i", 0, 0.5, 0.167], ["Al", "2g", 0, 0, 0.3418]], "relaxed_in": "r²SCAN", "starting_structure": "a calculated one from the Alexandria database"}, "values": {"mean_charges_e": {"Nb": 1.75, "Pt": -0.66, "Al": 2.11}, "charges_of_unlike_sites_e": {"Pt1": -0.54, "Pt2": -0.82, "Pt3": -0.73, "Pt4": -0.58}, "mean_basin_volumes_Å3": {"Nb": 11.3, "Pt": 17.6, "Al": 5.5}}, "ground_state": {"method": "r²SCAN", "program": "our DFT code", "energy_above_hull_meV_per_atom": 0, "magnetic_order": "none"}, "run_times": {"this_property": ["Our DFT code, r²SCAN single point with Bader charges (12 atoms, 486 k-points): 32 s on 4 vCPUs (AMD EPYC)."]}}